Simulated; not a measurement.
{"formula": "U3Si2", "space_group": "P4/mbm", "property": "relaxed structure and formation energy", "method": {"name": "r²SCAN", "program": "dft", "known_error": "On compounds of Pa to Cm in our tests, with or without rVV10, it missed over 50 measured formation enthalpies by 0.07 to 0.08 eV per atom and 147 volumes by 2.2% on average."}, "notes": ["A learned potential took the relaxation's first steps, and DFT finished it. No distortion of lower symmetry was looked for, except any that an order of spins or orbitals brings, so the crystal may be unstable against one.", "The values with spin–orbit coupling rest on a further run, with no atom moved and the spins started along c. All the others leave it out. With Pa to Cm we haven't tested the coupling's effect on the formation energy, which can differ much between functionals.", "The hull is built from a list of measured and predicted phases of these elements, in the same method. Most of those were relaxed by a learned potential and then loosely by DFT, which in a few left the potential's cell as it was.", "In our tests the cohesive energies of Th to Cm missed by up to 1 eV per atom.", "The states at the Fermi level are averaged over about 0.1 eV.", "A label such as U1 counts that element's sites, in the structure's order.", "The formation energy is relative to α-U and diamond Si.", "Our list of phases has no other structure of this formula, so none was compared.", "A partly filled 5f shell has several states in r²SCAN, and a calculation can end in one that is up to 0.1 eV per atom above the lowest, with another gap and another ranking of the magnetic orders. In our tests, r²SCAN's volumes for metals with moments on uranium ran from 4% too small to 7% too large.", "The moments on uranium are the spins alone, without the orbital moment, which opposes the spin and is usually as large or larger. The real moments on uranium, and their order, may be quite different, and in many such metals they vanish.", "Uranium has no stable isotope, so this crystal is radioactive.", "DFT can miss strong correlation in the 5f bands of uranium, so the real states at the Fermi level may be quite different.", "r²SCAN can give a metal moments that are too large, or that the real one lacks, and can choose the wrong order."], "caution": "Some of these results are doubtful; see the notes after them.", "values": {"formation_energy_eV_per_atom": -0.27, "energy_above_hull_meV_per_atom": 96, "cohesive_energy_eV_per_atom": 5.42, "band_gap_eV": 0.0, "states_at_fermi_level_per_eV_per_atom": 1.19, "unenhanced_sommerfeld_coefficient_mJ_per_K2_per_mol_of_atoms": 2.8, "density_g_per_cm3": 11.69, "volume_Å3_per_atom": 21.89, "magnetic_order": "antiferromagnetic", "kind_of_order_is_decided_in_this_method": true, "net_moment_μB_per_formula_unit": 0.0, "formation_energy_with_spin_orbit_eV_per_atom": -0.306, "band_gap_with_spin_orbit_eV": 0.0, "states_at_fermi_level_with_spin_orbit_per_eV_per_atom": 1.23, "dimensions_of_bonding": 3, "is_polar": false, "nearest_neighbours_Å": {"Si–Si": 2.4, "U–Si": 2.92}, "neighbours": {"U1": "4 Si at 2.99 Å and 8 U at 3.37 Å", "U2": "6 Si (2 at 2.92 and 4 at 3.00 Å) and 9 U (4 at 3.37, 1 at 3.81 and 4 at 3.85 Å)", "Si": "1 Si at 2.40 Å and 8 U (2 at 2.92, 2 at 2.99 and 4 at 3.00 Å)"}, "lowest_mixture_of_other_formulas": [{"formula": "U2Si", "space_group": "C2/c", "share_of_atoms": 0.771, "formation_energy_eV_per_atom": -0.344, "structure_is_from": "our own calculations"}, {"formula": "U3Si5", "space_group": "P-62m", "share_of_atoms": 0.229, "formation_energy_eV_per_atom": -0.441, "structure_is_from": "our own calculations"}], "energy_above_that_mixture_meV_per_atom": 96}, "measured": ["The measured enthalpy of formation is −0.344 ± 0.032 eV per atom, by high-temperature drop calorimetry, taken here to be of the form with space group P4/mbm (quoted by Migdisov et al., Communications Chemistry, 2021).", "Measurements find no magnetic order, down to 2 K, by heat capacity and resistivity, on a polycrystal (Antonio et al., arXiv:1807.01757, 2018).", "The measured isotropic Poisson's ratio is 0.182, at about 94% of full density, at room temperature, by resonant ultrasound spectroscopy, on a polycrystal (Carvajal-Nunez et al., Journal of Nuclear Materials, 2018).", "The measured hardness is 7.51 GPa, a Vickers hardness, under 9.8 N, by indentation, on a polycrystal (Mohamad et al., Journal of Nuclear Science and Technology, 2018).", "The measured longitudinal speed of sound is 3.77 km/s, at 96% of the full density, at 300 K, by ultrasonic pulse-echo, on a polycrystal (Mohamad et al., Journal of Nuclear Science and Technology, 2018).", "The measured transverse speed of sound is 2.31 km/s, at 96% of the full density, at 300 K, by ultrasonic pulse-echo, on a polycrystal (Mohamad et al., Journal of Nuclear Science and Technology, 2018).", "The measured heat capacity is 29.8 ± 0.9 J/(K·mol of atoms), at 300 K, by calorimetry (Antonio et al., arXiv:1807.01757, 2018).", "The measured mean linear thermal expansion is 16.4 × 10⁻⁶/K, a mean, from 300 to 873 K, by dilatometry, on a polycrystal (Mohamad et al., Journal of Nuclear Science and Technology, 2018).", "A measured enthalpy of formation is usually for about 298 K, and from the elements in their standard states. It includes zero-point motion and the heat that the compound and its elements take up from 0 K, which a calculated formation energy leaves out.", "Measured: band gap 0 eV (β, D5a, metallic, no gap).", "Measured: density 12.2 g/cm³ (tetragonal, X-ray density).", "Measured: density 12.2 g/cm³ (ε, tetragonal).", "Measured: formation enthalpy -166 kJ/mol, or -0.344 eV per atom (give or take 0.032, by high-temperature drop calorimetry).", "Measured: formation enthalpy -166 kJ/mol (give or take 0.032, by high-temperature drop calorimetry).", "Measured: formation enthalpy -40.8 kcal/mol (298 K)."], "structure": {"cell": {"a": 7.422, "c": 3.973}, "sites": [["U", "2a", 0, 0, 0], ["U", "4h", 0.1814, 0.6814, 0.5], ["Si", "4g", 0.3858, 0.8858, 0]], "relaxed_in": "r²SCAN", "before_relaxation": {"source": "a calculated one from the Materials Project", "left_out_as_compressed": true, "compared_with": "the relaxed cell, which is over 3% larger"}}, "notes_on_the_results": {"notes": ["The relaxed crystal is itself among the listed phases, one from the Materials Project, and the Materials Project or the COD lists a sample in its space group.", "Against the structure on which the magnetic orders were first compared, the lowest one's relaxation strains the crystal by up to 2.1% and shifts atoms by up to 0.05 Å."]}, "run_times": {"relaxation_and_ground_state": ["r²SCAN single point, 9 runs: from 26 s (10 atoms, 192 k-points, light settings) to 7.8 min (20 atoms, 96 k-points, spin-polarised, light settings) on 4 vCPUs, summing to 35 min.", "r²SCAN single point, 9 runs (spin-polarised, light settings): from 50 s (10 atoms, 192 k-points) to 5.8 min (20 atoms, 96 k-points) on 16 vCPUs, summing to 25 min.", "r²SCAN single point, 3 runs (spin-polarised): from 19 s (20 atoms, 96 k-points, light settings) to 29 s (10 atoms, 384 k-points) on one H100 GPU, summing to 78 s.", "r²SCAN relaxation (10 atoms, 192 k-points, spin-polarised, 8 steps): 7.4 min on 4 vCPUs (Intel Xeon 6975P-C).", "r²SCAN relaxation, 2 runs (spin-polarised): 2.6 min (10 atoms, 225 k-points, 7 steps) and 6.2 min (20 atoms, 5×5×5 k-mesh, 6 steps) on 16 vCPUs.", "r²SCAN single point with band energies (20 atoms, 200 k-points, bands at 78 k-points, spin-polarised): 28 s on one H100 GPU.", "r²SCAN single point with density of states (20 atoms, 54 k-points, 432-point k-mesh for the density of states, spin-polarised): 1.8 min on 16 vCPUs (Intel Xeon).", "r²SCAN+SOC single point with density of states (20 atoms, 54 k-points, 432-point k-mesh for the density of states): 25 min on 16 vCPUs (Intel Xeon).", "Together these used 19 vCPU-hours and 1.8 min of an H100."]}}